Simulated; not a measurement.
{"formula": "Pb2B2O5", "space_group": "P1", "property": "point defect", "of": {"defect": "Pb vacancy", "site": ["Pb", "1a", 0.566, 0.9541, 0.8559]}, "method": {"name": "r²SCAN supercell at one k-point, searched from several starting structures in PBEsol, corrected for its size, and set against HSE06's band edges", "program": "VASP 6.6.1, with our DFT code for the band edges and the permittivity, and pydefect 0.10.1 for the correction", "known_error": "This sort of defect wasn't checked systematically, but donors' levels deeper than 0.1 eV were 0.4 eV from measured ones on average, and anion vacancies' 0.6 eV, and localised holes were up to 0.8 eV too deep; formation energies were 0.5 eV off for Schottky and Frenkel pairs, nearly all in halides, and a like calculation of neutral oxygen vacancies was 0.8 eV off."}, "notes": ["At a charge of 0 or above, the vacancy's holes can bond the anions around it in many ways. So further starting structures brought those anions together, or moved one towards the empty site. The most promising new structures, if any, were also relaxed in r²SCAN, and count where it finds them clearly lower. A still lower one isn't ruled out.", "In such a compound of Pb, HSE06's gap may be too wide as well as too narrow, and the levels' depths err with it. The edges' error also passes into the formation energies of charged states, and of those with a shallow or localised carrier.", "The remaining notes are on the crystal's structure and ground state.", "The gap in r²SCAN is typically 20 to 30% too narrow, by our tests.", "With spin–orbit coupling a gap in r²SCAN is usually too narrow, so it needn't be nearer the real one than the gap without."], "caution": "Some of these results are doubtful; see the notes after them.", "structure": {"cell": {"a": 6.999, "b": 7.243, "c": 7.843, "alpha": 76.39, "beta": 76.63, "gamma": 73.66}, "sites": [["Pb", "1a", 0, 0, 0], ["Pb", "1a", 0.0168, 0.0841, 0.4871], ["Pb", "1a", 0.1926, 0.5564, 0.328], ["Pb", "1a", 0.566, 0.9541, 0.8559], ["Pb", "1a", 0.6642, 0.4707, 0.6621], ["Pb", "1a", 0.7514, 0.4872, 0.1711], ["B", "1a", 0.0431, 0.6396, 0.7983], ["B", "1a", 0.1895, 0.3099, 0.6991], ["B", "1a", 0.2023, 0.3453, 0.0069], ["B", "1a", 0.4906, 0.8596, 0.3942], ["B", "1a", 0.5234, 0.1634, 0.1583], ["B", "1a", 0.53, 0.1572, 0.4825], ["O", "1a", 0.0334, 0.2586, 0.0983], ["O", "1a", 0.0455, 0.1889, 0.7305], ["O", "1a", 0.0782, 0.5215, 0.6735], ["O", "1a", 0.117, 0.562, 0.9557], ["O", "1a", 0.305, 0.266, 0.8427], ["O", "1a", 0.3255, 0.2877, 0.5236], ["O", "1a", 0.3445, 0.3235, 0.1262], ["O", "1a", 0.4699, 0.9702, 0.2272], ["O", "1a", 0.4866, 0.6675, 0.4335], ["O", "1a", 0.5153, 0.9504, 0.5223], ["O", "1a", 0.614, 0.2102, 0.2933], ["O", "1a", 0.6627, 0.1712, 0.5965], ["O", "1a", 0.6709, 0.1463, 0.9938], ["O", "1a", 0.9023, 0.4318, 0.407], ["O", "1a", 0.9314, 0.8271, 0.7695]], "relaxed_in": "r²SCAN", "starting_structure": "a calculated one from the Materials Project"}, "values": {"host_band_gap_eV": 3.76, "stable_charges": [0, -1, -2], "further_charges_may_be_stable": true, "transition_levels": [{"charges": "0/-1", "above_valence_band_eV": null, "below_conduction_band_eV": null}, {"charges": "-1/-2", "above_valence_band_eV": 1.41, "below_conduction_band_eV": 2.36, "kind": "hole localised at the defect"}], "formation_energy_with_fermi_level_at_valence_band_top_eV": {"0": null, "-1": 3.53, "-2": 4.94}, "formation_energy_with_fermi_level_in_mid_gap_eV": 1.17, "growth_for_these_energies": {"favours_the_defect": "most", "chemical_potentials_from_elements_at_0_K_eV": {"Pb": -1.54}, "in_equilibrium_with": ["O₂ gas at 1000 K and 1 bar", "solid PbB₄O₇ from the Materials Project"]}, "opposite_growth": {"chemical_potentials_from_elements_at_0_K_eV": {"Pb": 0.0}, "in_equilibrium_with": ["elemental Pb"], "adds_to_formation_energy_eV": 1.54}, "unpaired_electrons": {"-1": 1, "-2": 0}}, "ground_state": {"method": "r²SCAN", "program": "our DFT code", "energy_above_hull_meV_per_atom": 0, "magnetic_order": "none"}, "notes_on_the_results": {"notes": ["Charges from +2 to −2 were calculated, in a supercell of 108 atoms whose images lie 11.7 Å apart. There, at one mean-value k-point, away from Γ, VASP relaxed 40 defect structures with PBEsol, and then, with r²SCAN, the best at each charge that the defect held. A relaxation stops, often at its first step in the second functional, once it is predicted to gain under 4 meV more in the first or 8 meV in the second, and that gain is counted. One that runs out of steps may have up to 50 meV left. The size correction (after Kumagai and Oba) uses a static permittivity of 10.8 to 16.0 by axis. Of three sites it is on the one that is lowest at a charge of −2, by 0.24 and 0.53 eV in PBEsol. Its other charges were started only there, and on another site its levels may differ. Of the six sites that Pb has, only three were calculated.", "Aligned by the mean electrostatic potential, HSE06's valence-band top lies 0.48 eV below r²SCAN's, and its conduction-band bottom 0.19 eV above r²SCAN's, whose gap is 3.09 eV with the supercell's settings. These values leave out spin–orbit coupling, which narrows the ground state's gap by 0.14 eV. Unless it is said below, a deep level stays put while those edges move, so its depth changes by that edge's shift.", "The level (0/−1) isn't given: a further hole may well be held like the one before it, but this method can't show how deeply. At the level (−1/−2) the hole is localised on and around one Pb (one with 4 O neighbours). Its energy is taken from the orbital that it empties, in the distorted cell with that orbital filled, since r²SCAN would spread it out, and moves with the valence-band top from r²SCAN to HSE06. In our tests holes that spread this far over their neighbours came out 0.2 to 0.3 eV too deep in a cell of the usual size. It isn't known whether the defect can turn positive.", "At a charge of −2, its 5 nearest O (at first 2.30 to 2.73 Å away) move by up to 0.3 Å outwards. At a charge of −1 the defect has the localised hole. 28% of its orbital is on one Pb, with 54% in all on three O nearby. The Pb's 4 bonds to O, of 2.18 to 2.43 Å, shorten by between 0.08 and 0.16 Å. The Pb moves 0.22 Å relative to those neighbours.", "The following capture's numbers are only for information, and aren't settled, since the carrier is loosely trapped, and in GaN such a one's emission came out 0.8 eV too low. At a charge of −1 the defect can capture an electron from the conduction-band bottom, which frees 2.36 eV. The atoms then move, by 6.3 amu^½ Å in mass-weighted distance, and give 1.01 eV to phonons, so the emission peaks at 1.35 eV. Of that relaxation, 0.28 eV is the correction for the cell's size, mostly for the ions' polarisation beyond it. The motion and its forces are only those within the cell. By the forces that set off that motion, the phonons' mean energy is 67 meV, and so the Huang–Rhys factor is 15. That makes the band 0.61 eV wide at half its height in the cold, and 0.66 eV at 300 K. The two states' parabolas cross 0.45 eV up, which is the classical barrier to capture without light. Any error in HSE06's gap passes into these energies.", "These further numbers aren't settled. States at a charge of +2 and 0 aren't counted, since this method can't put a further, loosely held hole on the same footing as the trapped first one. If they are counted, then by r²SCAN's own states, at +2, +1, 0, −1 and −2, without the trapped one, (+2/0) lies 0.15 eV above the valence-band top, and (0/−1) lies 0.81 eV above the valence-band top.", "By this method a hole also traps itself in the perfect crystal, by 0.64 eV, so no more than the rest of its depth binds it to the defect.", "These numbers aren't settled, and are only for information. With the Fermi level at the valence-band top, the formation energy came out at 3.35 eV or less at a charge of 0. A bound isn't a run's energy, but that of the next charge with a weakly bound carrier added.", "O₂ is taken as no richer than at 1000 K and 1 bar, and all else is at 0 K. With the Fermi level less than 1.30 eV below the conduction-band bottom its energy is below zero, so it would form until it had pushed the Fermi level back."]}, "run_times": {"this_property": ["Our DFT code, r²SCAN single point (27 atoms, 36 k-points): 12 s on 16 vCPUs (AMD EPYC).", "Our DFT code, HSE06 single point with band energies (27 atoms, 18 k-points, bands at 4 k-points): 3.3 min on 16 vCPUs (AMD EPYC).", "Our DFT code, r²SCAN single point with band energies (27 atoms, 60 k-points, bands at 4 k-points): 17 s on 16 vCPUs (AMD EPYC).", "Our DFT code, r²SCAN DFPT Γ-point phonons, permittivity and Born charges with their ground state (27 atoms, 36 k-points, further k-points of its own for the field's response): 1.8 min on 16 vCPUs (AMD EPYC).", "pydefect, finite-size charge corrections, 40 runs: 2 to 12 s each on 4 vCPUs, summing to 2.4 min.", "Its runs, timed or not, include those on the perfect crystal, and any on an element, but not those behind its hull of competing phases."]}}